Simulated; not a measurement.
{"formula": "Pd2PtGa", "space_group": "P4/mmm", "property": "optical response and colour of a metal", "method": {"name": "r²SCAN", "program": "dft", "known_error": "In our tests on 21 metals, its reflectance near 633 nm missed the measured one by 4 percentage points in the median, but by 19 to 28 in copper, TiN and AuAl₂, and in an earlier test by 38 in VN."}, "notes": ["The spectrum is that of independent particles, without local fields or spin–orbit coupling. The free electrons' damping isn't calculated, but taken as 0.1 eV. The transitions between bands are smeared by 0.1 eV, and their lifetimes, which would smooth peaks and dips, are left out.", "A reflectance is a flat surface's at normal incidence, and the colour is that of its mirror reflection in daylight. They and ε are means over polarisations. The film is free-standing and has that mean ε, and the sunlight is AM1.5G. The sphere is far smaller than the wavelength, and a value for a range is a mean over photon energy.", "The lowest plasmon is taken as the first energy at which ε₁ rises through zero with an ε₂ under 2, or under 5 if that zero is sharp."], "values": {"unscreened_plasma_energy_of_free_electrons_eV": 4.91, "least_unscreened_plasma_energy_over_polarisations_eV": 4.84, "polarisation_of_plasmon_and_onset": "none, as they are those of the mean ε", "lowest_plasmon_eV": null, "interband_onset_eV": null, "reflectance_percent": {"450 nm": 60, "550 nm": 65, "633 nm": 64, "650 nm": 64}, "permittivity_at_633_nm": {"ε1": -2.6, "ε2": 36}, "interband_ε2": {"0.5 eV": 24, "0.75 eV": 32, "1 eV": 29, "1.25 eV": 25, "1.5 eV": 29, "2 eV": 35, "3 eV": 15, "5 eV": 7.0}, "plasmonic_quality_−ε1/ε2_at_633_nm": 0.07, "colour_CIELAB": {"L*": 84, "a*": -2, "b*": 3, "C*": 4}, "sunlight_absorbed_by_an_opaque_piece_percent": 38, "daylight_through_a_10_nm_film_percent": 13, "width_of_hyperbolic_range_eV": 0.0, "absorption_of_a_small_sphere_in_water_um2_per_um3": {"400 to 700 nm": 12, "700 to 1350 nm": 4.1}, "mean_interband_ε2_from_800_to_2500_nm": 28}, "structure": {"cell": {"a": 3.876, "c": 3.924}, "sites": [["Pd", "2e", 0, 0.5, 0.5], ["Pt", "1a", 0, 0, 0], ["Ga", "1c", 0.5, 0.5, 0]], "relaxed_in": "r²SCAN", "starting_structure": "a calculated one from the Alexandria database"}, "ground_state": {"method": "r²SCAN", "program": "dft", "energy_above_hull_meV_per_atom": 47, "magnetic_order": "none"}, "notes_on_the_results": {"notes": ["The free electrons' plasma energy is 4.91 eV (4.8 across c and 5.1 along c). The mean ε₁ first rises through zero at 1.09 eV, but with an ε₂ of 28 that is too damped to count as a plasmon. The mean ε has no plasmon up to 24 eV.", "Up to 8 eV, the mean ε₂ of the transitions between bands has a local peak of 39 at 1.8 eV. It is already over 1 at 0.3 eV, the lowest energy that is looked at, so no onset is given.", "At 633 nm, by axis, ε is −5.5 + 36i across c and 3.2 + 38i along c. Depending on the polarisation, it reflects 65% across c and 62% along c, a contrast of 3 points.", "The absorption of a small sphere of it in water has no strong, clear peak between 0.5 and 5 eV, but rises to 71 μm² per μm³ by 5 eV. The sphere's plasmon needs ε₁ near −3.5 and a small ε₂.", "From 7.65 eV to 8 eV, the highest that is looked at, ε₁ is negative for one polarisation and positive for another, and that is the widest of several such stretches. But to count as hyperbolic it has to be larger in size than ε₂ in both, and no such range is 0.05 eV wide. Within that stretch it comes nearest at 7.88 eV, where ε is −0.76 + 4.1i across c and 0.34 + 3.8i along c.", "The remaining notes are on the crystal's structure and ground state.", "Another structure of this formula, one from Alexandria in space group Fmmm, lies 39 meV per atom below the crystal."]}, "run_times": {"this_property": ["r²SCAN single point with independent-particle optics (4 atoms, 972 k-points, 486-point k-mesh for the optics, 68 bands, k·p interpolation between the k-points): 22 s on 4 vCPUs (AMD EPYC)."]}}